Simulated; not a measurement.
{"material": "amorphous SiO₂/largely crystalline HfO₂ with an oxide layer of 50% Sr and 50% Zr", "family": "dipole layers between amorphous silica and largely crystalline hafnia", "design": {"dopant": "Zr", "codopant": "Sr", "share": 50}, "added_cations_1e14_per_cm2": {"Sr": 3.63, "Zr": 3.63}, "method": "Learned potentials made this structure. NEP89 quenched the two films, and PET-MAD relaxed them, and then, with every mass set to 25 u, melted the middle of the stack at 5000 K, held it at 3200 K for 4.5 ps, cooled it to 1400 K in 9 ps and then to 100 K, and relaxed it. r²SCAN at 500 eV (PAW, Γ point, dipole correction) then relaxed it for up to 12 steps, towards 0.12 eV/Å. Atoms tagged 0 stayed where the potentials put them, and those tagged 2 moved as one body. The undoped stacks' and crystalline oxides' values were calculated beforehand in the DFT code, with the same PAW files. A threshold shift is the vacuum step of a blank, which is the same stack with a layer of HfO₂, less this stack's.", "check_against_measurements": "This method missed its check: for six elements, differences between mean shifts were 0.32 V off, where 0.25 was allowed and predicting no change gives 0.44. That supports a large change's direction, and not its size. The other quantities are unchecked. Measured with Sr alone, in other stacks: the most negative of five caps of unknown dose (Kirsch et al., Applied Physics Letters, 2008), whose shifts were 0.25 to 0.6 V in size (Sivasubramani et al., VLSI Symposium 2007). No measured shift was compared for Zr.", "limits": "There is no silicon channel, gate metal or fixed charge, and the layer was put at the interface by hand. The potentials have no explicit long-range electrostatics. PET-MAD's energies favour large dipoles more than r²SCAN's do, so it probably exaggerates differences between layers. The slab's free faces can set its gap. The melt's height is fixed by an assumed volume for each oxide, which the added thickness mostly repeats.", "note": "This is one small glass. Its step scatters from glass to glass by 0.6 to 1.2 V, depending on the layer, so only the mean of many is a prediction. A state's shares are as the DFT code divides it among the atoms, and another division would give other shares.", "zero_of_the_shifts": "The blank only adds HfO₂ to HfO₂, which should shift nothing, yet its vacuum step lies 0.26 ± 0.05 V from that of the stack with no layer, for an unknown cause. So the zero of these shifts is unsure by about that much, and those from the blank were mostly more negative than the measured ones.", "threshold_shift_of_all_cells_V": {"mean": -0.602, "standard_error": 0.078, "cells": 128, "mean_from_the_stack_with_no_layer": -0.338}, "r2SCAN": {"vacuum_step_hafnia_less_silica_eV": -1.658, "slab_gap_eV": 3.842, "highest_filled_state_shares": {"O": 0.95, "Si": 0.02, "Hf": 0.02, "Zr": 0.0, "Sr": 0.01}, "lowest_empty_state_shares": {"O": 0.4, "Si": 0.0, "Hf": 0.6, "Zr": 0.0, "Sr": 0.0}, "threshold_shift_V": -0.038, "largest_force_left_eV_per_angstrom": 0.117, "dopants": {"Sr": {"effective_coordination_number": 4.72, "oxygen_bond_angstrom": 2.504, "share_of_its_oxygens_on_Si": 0.39, "share_of_its_oxygens_on_Hf": 0.5}, "Zr": {"effective_coordination_number": 4.89, "oxygen_bond_angstrom": 2.081, "share_of_its_oxygens_on_Si": 0.38, "share_of_its_oxygens_on_Hf": 0.44}}, "Si_O_Si_bridges": 42, "oxygens_on_one_Si": 12, "O_O_bonds": 0}, "structure_from_the_learned_potentials": {"cell_angstrom": [10.5, 10.5, 29.0], "elements": "O O O O O Si Si O O O O O O O Si O O Si O O O Si Si Si Si O O Si O O O Si O Si O O O O O O O Si O O O Si O Si O O Si Si O O Si O Si O O Si Si O O O Si O Si O O Si O Si O O O O Hf Hf O Hf Hf O O O O O O O O Hf O O Hf Hf O Hf O Hf Hf O O O Hf O Hf Hf O Hf O Hf O O O O Hf O Hf Hf O Hf O Hf O Hf O O O O O O O O O O O O O O O Hf Hf Hf O O O O O O O Zr O O O Zr Zr O O Zr Sr O Sr O Sr Sr", "tags": "00010000110000011110000101110100111110010010011010111110110100111001111021121221221111122221212221111121122211212212122211121112221211222121211211111111111111111111", "positions_angstrom": [[8.595, 2.858, 5.106], [7.49, 2.323, 7.416], [4.572, 2.184, 7.701], [3.36, 4.771, 13.042], [8.938, 7.068, 8.358], [7.246, 3.088, 6.007], [4.482, 1.883, 6.112], [7.182, 4.684, 6.29], [7.874, 3.136, 11.62], [5.534, 10.43, 8.625], [0.291, 10.341, 7.771], [3.583, 8.041, 5.654], [9.866, 8.601, 6.065], [5.073, 6.066, 6.218], [10.054, 2.414, 5.708], [10.081, 4.611, 11.309], [1.683, 6.13, 11.94], [4.975, 1.426, 9.079], [3.605, 0.734, 9.743], [5.875, 2.416, 5.428], [7.478, 7.368, 6.256], [3.532, 6.531, 6.258], [8.811, 2.454, 8.338], [4.382, 8.406, 11.714], [6.568, 6.095, 6.793], [8.794, 3.77, 9.211], [10.217, 1.443, 14.4], [3.528, 4.307, 16.871], [2.935, 6.519, 7.779], [3.224, 4.991, 10.085], [10.207, 0.818, 5.37], [3.209, 9.513, 6.242], [2.177, 7.604, 14.626], [9.033, 8.462, 11.009], [0.844, 2.857, 16.297], [0.601, 4.132, 14.036], [8.988, 1.15, 9.26], [2.65, 5.409, 5.445], [6.499, 6.269, 8.414], [5.846, 2.282, 10.131], [4.184, 0.282, 5.866], [2.167, 3.931, 5.986], [0.948, 5.843, 9.399], [8.343, 9.506, 7.883], [10.048, 2.59, 7.318], [7.696, 6.709, 9.391], [5.606, 2.748, 12.84], [9.527, 10.202, 8.78], [7.784, 5.602, 10.563], [0.786, 3.398, 5.282], [3.242, 5.586, 11.639], [10.449, 2.935, 14.943], [9.962, 9.44, 10.119], [4.26, 8.56, 10.084], [0.41, 5.945, 10.929], [2.064, 4.099, 7.62], [4.077, 9.778, 9.088], [3.253, 9.209, 12.454], [1.741, 9.798, 5.646], [8.617, 4.229, 10.737], [8.673, 8.107, 7.089], [3.147, 9.31, 7.844], [9.997, 7.214, 11.301], [5.893, 8.782, 12.209], [7.066, 9.785, 12.661], [3.262, 2.797, 5.581], [2.335, 5.307, 8.691], [7.65, 8.081, 10.247], [6.975, 0.686, 11.893], [6.496, 2.222, 11.663], [8.584, 9.179, 12.366], [0.245, 10.005, 6.181], [3.911, 2.645, 23.827], [5.002, 2.796, 20.173], [7.823, 6.039, 20.064], [1.47, 2.644, 23.888], [9.015, 1.015, 19.761], [2.619, 4.394, 23.462], [9.119, 7.893, 21.873], [3.971, 1.019, 16.544], [0.03, 6.143, 22.363], [9.16, 9.648, 23.823], [10.122, 4.497, 18.179], [2.301, 4.383, 17.968], [7.634, 9.292, 16.805], [10.035, 1.186, 18.047], [5.991, 2.042, 16.599], [9.159, 2.648, 23.826], [6.718, 2.646, 23.88], [2.618, 0.893, 23.461], [6.399, 0.896, 22.062], [4.986, 9.553, 20.164], [7.865, 4.395, 23.454], [3.568, 4.394, 19.835], [1.469, 9.642, 23.886], [0.032, 2.645, 22.357], [9.122, 0.902, 21.87], [0.919, 2.67, 18.256], [3.383, 0.837, 19.824], [2.42, 9.592, 19.703], [2.413, 2.698, 19.922], [0.625, 5.893, 16.18], [2.618, 7.892, 23.463], [2.399, 1.206, 17.908], [0.997, 6.179, 18.307], [5.28, 6.146, 22.353], [6.395, 4.396, 22.064], [7.866, 7.894, 23.455], [4.795, 0.876, 18.422], [6.291, 2.533, 18.565], [3.871, 0.896, 21.876], [9.876, 9.644, 20.129], [6.719, 6.146, 23.879], [3.912, 9.648, 23.833], [9.05, 7.763, 19.785], [3.87, 7.9, 21.876], [3.599, 7.91, 19.66], [7.868, 0.896, 23.453], [1.147, 0.894, 22.072], [0.034, 9.643, 22.356], [10.357, 6.132, 20.203], [8.85, 4.331, 19.777], [8.955, 3.619, 15.422], [5.281, 2.645, 22.354], [2.404, 7.667, 17.724], [7.215, 8.154, 19.14], [10.298, 2.669, 20.17], [1.145, 4.396, 22.076], [1.471, 6.143, 23.894], [3.914, 6.146, 23.83], [7.341, 0.68, 18.678], [6.719, 9.646, 23.881], [10.071, 7.58, 18.065], [2.467, 6.158, 19.832], [9.116, 4.401, 21.871], [3.867, 4.399, 21.873], [9.16, 6.145, 23.835], [5.014, 9.723, 16.477], [1.147, 7.89, 22.074], [6.13, 9.591, 18.213], [5.28, 9.646, 22.358], [6.401, 6.2, 18.637], [4.746, 4.469, 17.996], [6.396, 7.896, 22.064], [8.64, 6.794, 14.697], [7.311, 4.295, 18.309], [4.999, 6.075, 20.205], [7.769, 2.633, 20.077], [4.328, 6.757, 11.81], [7.153, 8.026, 15.371], [4.929, 7.699, 18.077], [3.658, 2.998, 15.967], [7.092, 9.841, 14.264], [1.873, 5.634, 14.406], [3.646, 8.114, 16.005], [5.304, 7.335, 15.1], [2.689, 10.073, 15.735], [9.127, 5.517, 16.118], [1.417, 9.857, 13.622], [7.406, 6.441, 16.875], [5.383, 4.43, 14.316], [3.426, 5.541, 15.833], [8.05, 1.056, 15.719], [0.912, 9.676, 17.677]]}, "structure_after_r2SCAN": {"cell_angstrom": [10.5, 10.5, 29.0], "elements": "O O O O O Si Si O O O O O O O Si O O Si O O O Si Si Si Si O O Si O O O Si O Si O O O O O O O Si O O O Si O Si O O Si Si O O Si O Si O O Si Si O O O Si O Si O O Si O Si O O O O Hf Hf O Hf Hf O O O O O O O O Hf O O Hf Hf O Hf O Hf Hf O O O Hf O Hf Hf O Hf O Hf O O O O Hf O Hf Hf O Hf O Hf O Hf O O O O O O O O O O O O O O O Hf Hf Hf O O O O O O O Zr O O O Zr Zr O O Zr Sr O Sr O Sr Sr", "tags": "00010000110000011110000101110100111110010010011010111110110100111001111021121221221111122221212221111121122211212212122211121112221211222121211211111111111111111111", "positions_angstrom": [[8.595, 2.858, 5.106], [7.49, 2.323, 7.416], [4.572, 2.184, 7.701], [3.335, 4.582, 12.958], [8.938, 7.068, 8.358], [7.246, 3.088, 6.007], [4.482, 1.883, 6.112], [7.182, 4.684, 6.29], [7.819, 3.092, 11.6], [5.48, 10.384, 8.705], [0.291, 10.341, 7.771], [3.583, 8.041, 5.654], [9.866, 8.601, 6.065], [5.073, 6.066, 6.218], [10.054, 2.414, 5.708], [10.025, 4.584, 11.31], [1.642, 5.971, 11.932], [4.935, 1.408, 9.081], [3.524, 0.776, 9.702], [5.875, 2.416, 5.428], [7.478, 7.368, 6.256], [3.532, 6.531, 6.258], [8.811, 2.454, 8.338], [4.308, 8.332, 11.778], [6.568, 6.095, 6.793], [8.77, 3.774, 9.205], [9.957, 1.075, 14.236], [3.245, 3.825, 16.759], [2.935, 6.519, 7.779], [3.217, 4.937, 10.052], [10.207, 0.818, 5.37], [3.209, 9.513, 6.242], [1.935, 7.202, 14.543], [9.031, 8.43, 10.988], [0.554, 2.385, 16.177], [0.531, 3.669, 13.882], [8.994, 1.15, 9.262], [2.65, 5.409, 5.445], [6.499, 6.269, 8.414], [5.828, 2.222, 10.136], [4.184, 0.282, 5.866], [2.167, 3.931, 5.986], [0.935, 5.82, 9.386], [8.343, 9.506, 7.883], [10.048, 2.59, 7.318], [7.696, 6.695, 9.385], [5.569, 2.601, 12.844], [9.527, 10.202, 8.78], [7.763, 5.592, 10.563], [0.786, 3.398, 5.282], [3.22, 5.479, 11.618], [10.236, 2.56, 14.783], [9.955, 9.423, 10.114], [4.013, 8.602, 10.184], [0.378, 5.888, 10.904], [2.064, 4.099, 7.62], [3.99, 9.788, 9.135], [3.271, 9.085, 12.692], [1.741, 9.798, 5.646], [8.562, 4.196, 10.736], [8.673, 8.107, 7.089], [3.147, 9.31, 7.844], [10.02, 7.195, 11.287], [5.872, 8.678, 12.098], [7.029, 9.665, 12.628], [3.262, 2.797, 5.581], [2.335, 5.307, 8.691], [7.65, 8.069, 10.228], [6.975, 0.59, 11.895], [6.475, 2.126, 11.664], [8.573, 9.104, 12.361], [0.245, 10.005, 6.181], [3.594, 2.133, 23.698], [4.681, 2.273, 20.063], [7.531, 5.548, 19.928], [1.152, 2.132, 23.759], [8.717, 0.514, 19.642], [2.302, 3.882, 23.333], [8.802, 7.381, 21.744], [3.689, 0.543, 16.425], [-0.287, 5.631, 22.234], [8.843, 9.137, 23.695], [9.841, 4.009, 18.045], [2.006, 3.896, 17.836], [7.381, 8.844, 16.746], [9.693, 0.704, 17.893], [5.761, 1.572, 16.53], [8.842, 2.136, 23.697], [6.401, 2.134, 23.752], [2.301, 0.381, 23.332], [6.082, 0.384, 21.934], [4.674, 9.046, 20.034], [7.548, 3.883, 23.326], [3.266, 3.899, 19.713], [1.152, 9.13, 23.758], [-0.285, 2.133, 22.229], [8.804, 0.39, 21.741], [0.611, 2.18, 18.119], [3.074, 0.355, 19.698], [2.112, 9.105, 19.598], [2.103, 2.221, 19.806], [0.4, 5.441, 16.036], [2.301, 7.38, 23.335], [2.089, 0.722, 17.801], [0.723, 5.686, 18.173], [4.963, 5.634, 22.224], [6.077, 3.884, 21.935], [7.548, 7.383, 23.327], [4.49, 0.382, 18.295], [5.994, 2.043, 18.479], [3.554, 0.384, 21.747], [9.579, 9.134, 19.983], [6.401, 5.634, 23.75], [3.594, 9.136, 23.704], [8.74, 7.255, 19.649], [3.553, 7.388, 21.748], [3.292, 7.418, 19.533], [7.551, 0.384, 23.324], [0.83, 0.383, 21.943], [-0.283, 9.131, 22.228], [10.064, 5.646, 20.072], [8.558, 3.845, 19.637], [8.776, 3.337, 15.227], [4.964, 2.133, 22.226], [2.096, 7.2, 17.629], [6.9, 7.648, 19.025], [10.002, 2.158, 20.038], [0.828, 3.884, 21.947], [1.154, 5.631, 23.765], [3.597, 5.634, 23.701], [7.016, 0.167, 18.649], [6.402, 9.134, 23.752], [9.707, 7.012, 17.882], [2.171, 5.656, 19.713], [8.799, 3.889, 21.742], [3.55, 3.888, 21.745], [8.843, 5.633, 23.706], [4.781, 9.259, 16.328], [0.83, 7.378, 21.946], [5.838, 9.104, 18.1], [4.963, 9.134, 22.229], [6.102, 5.716, 18.498], [4.454, 3.969, 17.888], [6.079, 7.385, 21.936], [8.382, 6.486, 14.592], [7.012, 3.814, 18.205], [4.706, 5.582, 20.072], [7.486, 2.146, 19.957], [4.258, 6.684, 11.791], [6.869, 7.681, 15.246], [4.617, 7.218, 17.927], [3.377, 2.51, 15.868], [6.971, 9.565, 14.231], [1.705, 5.242, 14.258], [3.4, 7.671, 15.904], [5.041, 6.937, 14.917], [2.395, 9.605, 15.704], [8.885, 5.198, 16.003], [1.202, 9.587, 13.561], [7.031, 5.963, 16.683], [5.292, 4.219, 14.375], [3.195, 5.084, 15.747], [7.904, 0.697, 15.743], [0.591, 9.17, 17.56]]}, "run_times": ["melt and quench of 2 cells with the learned potential PET-MAD, 64 runs (164 atoms): 3,184 to 4,962 s each on 4 vCPUs (AMD EPYC, Intel Xeon).", "r²SCAN relaxation, 128 runs (164 atoms): 120 to 1,260 s each on 16 vCPUs (AMD EPYC, Intel Xeon).", "HSE06 single point, 4 runs (164 atoms): 461 to 1,024 s each on 16 vCPUs (AMD EPYC, Intel Xeon)."]}